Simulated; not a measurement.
{"formula": "MgZn4S5", "space_group": "P3m1", "property": "dielectric response", "method": {"name": "r²SCAN perturbation theory, at 0 K", "program": "dft", "known_error": "In our tests against measurements, in r²SCAN, electronic permittivities of main-group and closed-shell compounds were typically 4% too high (65 crystals), and static ones under 20 were 4% off (85, mostly measured at room temperature)."}, "notes": ["The indices and the reflectance, at normal incidence, hold well below the gap and above the vibrations, and the polarisability is by Clausius and Mossotti's relation. A single permittivity is a mean over directions, and the single index and the reflectance follow from the mean electronic permittivity. The principal indices are listed lowest first, and the birefringence is their spread.", "Tensors have x along a and y in the plane of a and b, and a Born tensor is that of the atom at its site's listed position, with a row for each direction of the field. An element's sites are numbered in the structure's order.", "The listed frequencies are harmonic, at Γ and transverse, with each degenerate set given once. Stability away from Γ wasn't calculated.", "The static permittivity is for a cell that keeps its shape, so it leaves out any part from a piezoelectric strain.", "The remaining notes are on the crystal's structure and ground state.", "The gap in r²SCAN is typically 20 to 30% too narrow, by our tests."], "structure": {"cell": {"a": 3.844, "c": 31.549}, "sites": [["Mg", "1a", 0, 0, 0], ["Mg", "1a", 0, 0, 0.2048], ["Zn", "1a", 0, 0, 0.4055], ["Zn", "1a", 0, 0, 0.6023], ["Zn", "1a", 0, 0, 0.7991], ["Zn", "1b", "1/3", "2/3", 0.1022], ["Zn", "1b", "1/3", "2/3", 0.3071], ["Zn", "1b", "1/3", "2/3", 0.5039], ["Zn", "1b", "1/3", "2/3", 0.7007], ["Zn", "1b", "1/3", "2/3", 0.8974], ["S", "1a", 0, 0, 0.1269], ["S", "1a", 0, 0, 0.3313], ["S", "1a", 0, 0, 0.5281], ["S", "1a", 0, 0, 0.725], ["S", "1a", 0, 0, 0.9221], ["S", "1b", "1/3", "2/3", 0.0283], ["S", "1b", "1/3", "2/3", 0.2331], ["S", "1b", "1/3", "2/3", 0.4297], ["S", "1b", "1/3", "2/3", 0.6266], ["S", "1b", "1/3", "2/3", 0.8233]], "relaxed_in": "r²SCAN", "starting_structure": "a calculated one from the Alexandria database"}, "values": {"static_permittivity": 8.06, "electronic_permittivity": 5.03, "ionic_permittivity": 3.03, "refractive_index": 2.24, "principal_refractive_indices": [2.241, 2.244, 2.244], "birefringence": 0.003, "reflectance_below_the_gap": 0.147, "electronic_polarisability_Å3_per_formula_unit": 27.6, "static_permittivity_tensor": [[8.01, 0, 0], [0, 8.01, 0], [0, 0, 8.17]], "electronic_permittivity_tensor": [[5.03, 0, 0], [0, 5.03, 0], [0, 0, 5.02]], "born_charges_e": [{"site": "Mg1", "mean": 1.99, "tensor": [[1.8, 0, 0], [0, 1.8, 0], [0, 0, 2.37]]}, {"site": "Mg2", "mean": 1.99, "tensor": [[1.8, 0, 0], [0, 1.8, 0], [0, 0, 2.37]]}, {"site": "Zn1", "mean": 1.94, "tensor": [[1.97, 0, 0], [0, 1.97, 0], [0, 0, 1.89]]}, {"site": "Zn2", "mean": 1.94, "tensor": [[1.97, 0, 0], [0, 1.97, 0], [0, 0, 1.89]]}, {"site": "Zn3", "mean": 1.94, "tensor": [[1.97, 0, 0], [0, 1.97, 0], [0, 0, 1.89]]}, {"site": "Zn4", "mean": 2.03, "tensor": [[2.02, 0, 0], [0, 2.02, 0], [0, 0, 2.03]]}, {"site": "Zn5", "mean": 1.98, "tensor": [[2.0, 0, 0], [0, 2.0, 0], [0, 0, 1.96]]}, {"site": "Zn6", "mean": 1.94, "tensor": [[1.97, 0, 0], [0, 1.97, 0], [0, 0, 1.89]]}, {"site": "Zn7", "mean": 1.94, "tensor": [[1.97, 0, 0], [0, 1.97, 0], [0, 0, 1.89]]}, {"site": "Zn8", "mean": 1.98, "tensor": [[2.0, 0, 0], [0, 2.0, 0], [0, 0, 1.96]]}, {"site": "S1", "mean": -2.07, "tensor": [[-2.08, 0, 0], [0, -2.08, 0], [0, 0, -2.06]]}, {"site": "S2", "mean": -1.95, "tensor": [[-1.97, 0, 0], [0, -1.97, 0], [0, 0, -1.9]]}, {"site": "S3", "mean": -1.94, "tensor": [[-1.97, 0, 0], [0, -1.97, 0], [0, 0, -1.89]]}, {"site": "S4", "mean": -1.94, "tensor": [[-1.97, 0, 0], [0, -1.97, 0], [0, 0, -1.89]]}, {"site": "S5", "mean": -2.07, "tensor": [[-2.08, 0, 0], [0, -2.08, 0], [0, 0, -2.05]]}, {"site": "S6", "mean": -1.94, "tensor": [[-1.74, 0, 0], [0, -1.74, 0], [0, 0, -2.34]]}, {"site": "S7", "mean": -1.94, "tensor": [[-1.74, 0, 0], [0, -1.74, 0], [0, 0, -2.34]]}, {"site": "S8", "mean": -1.94, "tensor": [[-1.97, 0, 0], [0, -1.97, 0], [0, 0, -1.89]]}, {"site": "S9", "mean": -1.94, "tensor": [[-1.97, 0, 0], [0, -1.97, 0], [0, 0, -1.89]]}, {"site": "S10", "mean": -1.94, "tensor": [[-1.96, 0, 0], [0, -1.96, 0], [0, 0, -1.89]]}], "infrared_active_frequencies_cm-1": [26, 28, 45, 52, 63, 63, 66, 67, 71, 73, 76, 115, 126, 159, 174, 188, 215, 230, 260, 261, 267, 268, 269, 271, 272, 273, 286, 327, 329, 337, 337, 337, 338, 339, 374, 374, 399, 421], "permittivity_that_each_adds": [0.01, 0.0, 0.0, 0.0, 0.0, 0.0, 0.0, 0.0, 0.0, 0.0, 0.0, 0.0, 0.0, 0.0, 0.0, 0.0, 0.0, 0.16, 0.06, 0.49, 1.04, 0.0, 0.1, 0.0, 0.01, 0.0, 0.78, 0.0, 0.0, 0.0, 0.0, 0.0, 0.0, 0.0, 0.08, 0.19, 0.1, 0.0], "other_optical_frequencies_cm-1": [], "highest_polar_longitudinal_frequency_cm-1": 421}, "ground_state": {"method": "r²SCAN", "program": "dft", "energy_above_hull_meV_per_atom": 18, "magnetic_order": "none"}, "notes_on_the_results": {"notes": ["Of the 3.03 that the ions add to the mean permittivity, 1.04 comes from the vibration at 267 cm⁻¹ (kinetic energy 68% S and 32% Zn), 0.78 from that at 286 cm⁻¹ (63% S, 25% Zn and 11% Mg) and 0.49 from that at 261 cm⁻¹ (70% S and 29% Zn). The lowest vibration that adds 0.1 or more is at 230 cm⁻¹ (48% Zn, 32% S and 19% Mg), and adds 0.16. The polar vibrations' mean frequency, weighted by what each adds and taken over inverse squares, is 277 cm⁻¹. That leaves out those under 230 cm⁻¹, which together add only 0.02.", "The lowest optical vibration's kinetic energy is 63% Zn and 34% S, and the highest one's 55% Mg and 44% S."]}, "run_times": {"this_property": ["r²SCAN DFPT Γ-point phonons, permittivity and Born charges with their ground state (20 atoms, 49 k-points, further k-points of its own for the field's response): 2.1 min on 16 vCPUs (AMD EPYC)."]}}